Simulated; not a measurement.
{"formula": "EuZnAsF", "space_group": "P4/nmm", "property": "relaxed structure and formation energy", "method": {"name": "r²SCAN", "program": "dft", "known_error": "On compounds other than oxides and halides in our tests, it missed measured formation enthalpies by 0.06 eV per atom and volumes by 1.6% on average. Its competing phases and elements may have used any of our builds. Put on one zero, their energies agreed within 0.13 meV per atom in nine of ten, but about one magnetic run in fifty ended in another state."}, "notes": ["A learned potential took the relaxation's first steps, and DFT finished it. No distortion of lower symmetry was looked for, except any that an order of spins or orbitals brings, so the crystal may be unstable against one.", "The hull is built from a list of measured and predicted phases of these elements, in the same method. Most of those were relaxed by a learned potential and then loosely by DFT, which in a few left the potential's cell as it was.", "Our list of phases has no other structure of this formula, so none was compared.", "r²SCAN can make the volume of a compound of divalent Eu 5% too small.", "Its gap is called direct or indirect in the zone of the magnetic cell, which is twice as large as the crystal's primitive cell and folds its bands. r²SCAN puts europium's filled 4f states too high, so the real gap may be much wider than r²SCAN's.", "r²SCAN can choose the wrong magnetic order, or give one to a crystal that really has none."], "caution": "Some of these results are doubtful; see the notes after them.", "values": {"formation_energy_eV_per_atom": -2.064, "energy_above_hull_meV_per_atom": 0, "cohesive_energy_eV_per_atom": 3.92, "band_gap_eV": 0.25, "gap_is_direct": false, "least_direct_gap_eV": 0.29, "density_g_per_cm3": 6.95, "volume_Å3_per_atom": 18.59, "magnetic_order": "antiferromagnetic", "kind_of_order_is_decided_in_this_method": true, "net_moment_μB_per_formula_unit": 0.0, "dimensions_of_bonding": 3, "is_polar": false, "nearest_neighbours_Å": {"Eu–F": 2.49, "Zn–As": 2.56}, "neighbours": {"Eu": "4 F at 2.49 Å and 4 As at 3.25 Å [EuF₄As₄ square antiprism]", "Zn": "4 As at 2.56 Å and 4 Zn at 2.88 Å [ZnAs₄ tetrahedron]", "As": "4 Zn at 2.56 Å and 4 Eu at 3.25 Å", "F": "4 Eu at 2.49 Å"}, "shortest_distances_of_other_pairs_Å": {"Eu–Zn": 3.67}, "lowest_mixture_of_other_formulas": [{"formula": "EuZn2As2", "space_group": "P-3m1", "share_of_atoms": 0.542, "formation_energy_eV_per_atom": -0.823, "structure_is_from": "the Materials Project"}, {"formula": "Eu3F7", "space_group": "Pnma", "share_of_atoms": 0.357, "formation_energy_eV_per_atom": -4.212, "structure_is_by_analogy": true}, {"formula": "Eu2ZnAs2", "space_group": "Cmc2_1", "share_of_atoms": 0.083, "formation_energy_eV_per_atom": -1.17, "structure_is_by_analogy": true}, {"formula": "Eu4Zn51", "space_group": "R-3", "share_of_atoms": 0.018, "formation_energy_eV_per_atom": -0.227, "structure_is_from": "the Materials Project"}], "energy_above_that_mixture_meV_per_atom": -13}, "structure": {"origin_choice": 2, "cell": {"a": 4.072, "c": 8.969}, "sites": [["Eu", "2c", 0.25, 0.25, 0.3402], ["Zn", "2a", 0.75, 0.25, 0], ["As", "2c", 0.25, 0.25, 0.8275], ["F", "2b", 0.75, 0.25, 0.5]], "relaxed_in": "r²SCAN", "before_relaxation": {"source": "a calculated one from the Open Quantum Materials Database", "space_group": "P4/nmm", "origin_choice": 2, "cell": {"a": 4.015, "c": 8.717}, "sites": [["Eu", "2c", 0.25, 0.25, 0.3513], ["Zn", "2a", 0.75, 0.25, 0], ["As", "2c", 0.25, 0.25, 0.8196], ["F", "2b", 0.75, 0.25, 0.5]]}}, "notes_on_the_results": {"notes": ["Through its 4 As and 4 F, Eu shares faces with 4 Eu, edges with 4 Eu and 4 Zn, and corners with 4 Eu and 8 Zn. Through its 4 As, Zn shares edges with 4 Eu and 4 Zn, and corners with 8 Eu and 4 Zn (Zn–As–Zn 106°).", "The formation energy is relative to distorted bcc Eu (antiferromagnetic in r²SCAN), hcp Zn, black As (not its usual form) and F₂ molecules.", "The relaxed crystal is itself among the listed phases, one built by analogy with a form of SrZnAsF.", "Going by its formulas, the lowest mixture of competing phases holds more trivalent Eu than the crystal does. r²SCAN binds that ion too weakly, and so puts the crystal too low against that mixture."]}, "run_times": {"relaxation_and_ground_state": ["r²SCAN single point, 7 runs (spin-polarised): from 10 s (8 atoms, 64 k-points) to 26 s (8 atoms, 576 k-points) on 4 vCPUs (AMD EPYC), summing to 1.9 min.", "r²SCAN single point, 3 runs (16 atoms, spin-polarised): from 9 s (108 k-points, light settings) to 42 s (288 k-points) on 16 vCPUs, summing to 62 s.", "r²SCAN relaxation (8 atoms, 294 k-points, spin-polarised, 6 steps): 13 s on 16 vCPUs (AMD EPYC).", "r²SCAN single point with band energies, 2 runs (16 atoms, 288 k-points, spin-polarised): 23 s (bands at 19 k-points) and 37 s (bands at 102 k-points) on 16 vCPUs (AMD EPYC).", "Together these used 44 vCPU-minutes."]}}